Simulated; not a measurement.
{"formula": "Ta(NH3)3F5", "space_group": "P2_1/c", "property": "large polarons", "method": {"name": "r²SCAN+rVV10, by Fröhlich's model and Feynman's solution of it, from the band masses, the Born charges and the vibrations at Γ, with the response to a field in r²SCAN", "program": "dft", "known_error": "In our tests on six simple semiconductors and halides, the electrons' coupling lay within 20% of the value that follows from measurements in five (listed by Devreese, arXiv:cond-mat/0004497) and was half of it in CuCl (whose measured phonon we took from memory), and holes, edges of d or f bands and compounds of Pb, Bi or Po weren't tested."}, "notes": ["Spin–orbit coupling is left out. Where an edge is made of the levels of Ta, other than s levels, it can change that carrier's mass severalfold, and the other values change with the mass.", "Masses are in electron masses, at the polar phonons' energy from each band edge, and α is the Fröhlich coupling. The model leaves out short-range forces, which can trap a carrier whatever its α.", "Here k is in the reciprocal vectors of the cell that is given.", "The remaining notes are on the crystal's structure and ground state.", "In a crystal of molecules, the gap in r²SCAN+rVV10 was typically 35 to 45% narrower than by G₀W₀ in our tests."], "caution": "Some of these results are doubtful; see the notes after them.", "structure": {"cell": {"a": 5.058, "b": 11.504, "c": 10.073, "beta": 94.99}, "sites": [["Ta", "4e", 0.0386, 0.137, 0.2275], ["N", "4e", 0.1681, 0.6515, 0.4826], ["N", "4e", 0.2128, 0.2021, 0.639], ["N", "4e", 0.2984, 0.0026, 0.3444], ["H", "4e", 0.0598, 0.609, 0.5483], ["H", "4e", 0.1629, 0.1294, 0.6889], ["H", "4e", 0.18, 0.1907, 0.5388], ["H", "4e", 0.2045, 0.7327, 0.52], ["H", "4e", 0.2369, 0.5152, 0.9359], ["H", "4e", 0.2987, 0.5735, 0.7931], ["H", "4e", 0.3463, 0.6102, 0.4827], ["H", "4e", 0.4115, 0.2142, 0.6603], ["H", "4e", 0.4881, 0.0337, 0.3554], ["F", "4e", 0.1356, 0.0113, 0.8202], ["F", "4e", 0.1501, 0.5972, 0.108], ["F", "4e", 0.2403, 0.7547, 0.2636], ["F", "4e", 0.2547, 0.2219, 0.3644], ["F", "4e", 0.3132, 0.0848, 0.1182]], "relaxed_in": "r²SCAN+rVV10", "starting_structure": "a calculated one from the Materials Project"}, "values": {"electron_frohlich_coupling": 9.98, "electron_polaron_binding_meV": null, "electron_polaron_mass_m_e": null, "hole_frohlich_coupling": 10.7, "hole_polaron_binding_meV": null, "hole_polaron_mass_m_e": null, "mean_longitudinal_polar_phonon_meV": 48}, "ground_state": {"method": "r²SCAN+rVV10", "program": "dft", "energy_above_hull_meV_per_atom": 0, "magnetic_order": "none"}, "notes_on_the_results": {"notes": ["ε∞ is 2.48 and ε₀ is 4.72, and 1/ε∞ − 1/ε₀, as a mean over directions, is 0.191. The longitudinal polar modes that screen most lie between 16 and 104 meV. One mean stands for them only roughly.", "Electrons, at the zone-boundary point k = (0.5, 0, 0): the conductivity mass is 11, and α uses ⟨√m⟩² = 8.2. Summed over the polar modes, α is 9.98, and with a mean phonon of 48 meV the length √(ħ/2mω) is 3.1 Å. The polaron is bound by 647 meV, and its mass is 1500. With the band's anisotropy, the coupling adds to the polaron's mass, to first order, as α = 11.50 would in a round band. By direction and band, the masses run from about 4.4 to 23 or more, so one mass stands for them only roughly. The polaron's binding and mass count as no value, since so strongly coupled a carrier may well trap itself and hop, which a large polaron's model doesn't describe. Many carriers would lie further from the edge than the band was followed, so the conductivity mass and the polaron's mass are rough.", "Holes, at Γ: the conductivity mass is 9.9, and α uses ⟨√m⟩² = 10, over 2 bands. Summed over the polar modes, α is 10.73, and with a mean phonon of 49 meV the length √(ħ/2mω) is 2.8 Å. The polaron is bound by 737 meV, and its mass is 3000. With the band's anisotropy, the coupling adds to the polaron's mass, to first order, as α = 14.72 would in a round band. The bands' mixing, which is left out, would make the polaron heavier. By direction and band, the masses run from about 2.0 to 88 or more, so one mass stands for them only roughly. The polaron's binding and mass count as no value, since so strongly coupled a carrier may well trap itself and hop, which a large polaron's model doesn't describe.", "Each band within 0.12 eV of an edge is calculated out to 0.4 Å⁻¹ from it, and interpolated smoothly between the calculated directions. The conductivity mass is from the carriers' mean squared speed in those bands, by Boltzmann's weights. Their kT is set to two fifths of the phonons' energy, so that a parabolic band's current would be carried at that energy.", "For the coupling and the range of masses, a band is taken as a parabola in each direction, which understates α and the polaron's mass where it flattens further out. Where it doesn't reach the phonons' energy, the parabola is fitted where it comes nearest to that, and is rough. In the coupling, a split-off band counts by its Boltzmann factor at 300 K, or is left out if it's over 0.04 eV away and flat in some direction. A polaron's mass is the conductivity mass times the factor that Feynman's whole solution gives for the ellipsoid that best fits its band.", "The lowest vibration at Γ, at 29 cm⁻¹, is too near zero to tell whether the crystal would distort."]}, "run_times": {"this_property": ["r²SCAN+rVV10 finite-difference Γ-point phonons with their ground state (72 atoms, 20 k-points): 98 min on 16 vCPUs (AMD EPYC).", "r²SCAN DFPT permittivity and Born charges with their ground state (72 atoms, 20 k-points): 6.4 min on 16 vCPUs (AMD EPYC).", "r²SCAN+rVV10 single point with band energies, 4 runs (72 atoms, 20 k-points): from 19 s (bands at 10 k-points) to 80 s (bands at 105 k-points) on 16 vCPUs, summing to 3.3 min.", "r²SCAN+rVV10 single point with band energies, 3 runs (72 atoms, 20 k-points, bands at 10 k-points): 70 to 91 s each on 4 vCPUs (Intel Xeon), summing to 3.9 min.", "Together these used 29 vCPU-hours."]}}